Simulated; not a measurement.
{"formula": "Ce2AcCuN4", "space_group": "Cmcm", "property": "electric field gradients and quadrupole couplings", "method": {"name": "r²SCAN", "program": "dft", "known_error": "In our tests on 74 crystals, 83 quadrupole couplings of various elements lay typically 10% from the measured ones, and within 25% four times in five, though small ones can be far off."}, "notes": ["The gradients are for atoms at rest. Vzz is the tensor's principal value of largest size. A coupling is the size of eQVzz/h, for the isotope's tabulated quadrupole moment Q (Stone, IAEA, INDC(NDS)-0833, 2021). A site's number counts its element's sites in the structure's order.", "Spin–orbit coupling is left out, which can move the gradients at and beside Ce. In our tests it moved some heavy elements' by next to nothing, and Bi's in Bi₂Se₃ by over half.", "We haven't compared a gradient at Ac with measurement, so the known error doesn't cover it.", "The remaining notes are on the crystal's structure and ground state.", "The gap in r²SCAN is typically 20 to 30% too narrow, by our tests."], "caution": "Some of these results are doubtful; see the notes after them.", "structure": {"cell": {"a": 3.596, "b": 11.742, "c": 11.725}, "sites": [["Ce", "8f", 0, 0.3674, 0.0572], ["Cu", "4c", 0, 0.8347, 0.25], ["Ac", "4c", 0, 0.1015, 0.25], ["N", "4a", 0, 0, 0], ["N", "4c", 0, 0.4392, 0.25], ["N", "8f", 0, 0.2631, 0.6107]], "relaxed_in": "r²SCAN", "starting_structure": "a calculated one from the Alexandria database"}, "values": {"sites": {"Ce": {"Vzz_1e21_V_per_m2": 11.2, "asymmetry": 0.46}, "Cu": {"Vzz_1e21_V_per_m2": -2.81, "asymmetry": 0.81, "Vzz_axis": "along c", "isotope": "63Cu", "quadrupole_coupling_size_MHz": 14.9, "highest_NQR_line_MHz": 8.25}, "Ac": {"Vzz_1e21_V_per_m2": -15.7, "asymmetry": 0.58}, "N1": {"Vzz_1e21_V_per_m2": 3.08, "asymmetry": 0.18, "isotope": "14N", "quadrupole_coupling_size_MHz": 1.52, "highest_NQR_line_MHz": 1.21}, "N2": {"Vzz_1e21_V_per_m2": -3.11, "asymmetry": 0.52, "isotope": "14N", "quadrupole_coupling_size_MHz": 1.54, "highest_NQR_line_MHz": 1.35}, "N3": {"Vzz_1e21_V_per_m2": 1.08, "asymmetry": 0.66, "isotope": "14N", "quadrupole_coupling_size_MHz": 0.534, "highest_NQR_line_MHz": 0.488}}}, "ground_state": {"method": "r²SCAN", "program": "dft", "energy_above_hull_meV_per_atom": 0, "magnetic_order": "none"}, "notes_on_the_results": {"notes": ["By Löwdin's projections, Cu's d orbitals hold 9.56 electrons, and dxy + dx²−y² − (dxz + dyz)/2 − dz² is +0.05, with z along the axis of Vzz. These counts move charge from anions to cations, so they compare only between sites with like neighbours, and to about 0.03 electron. A positive imbalance makes Vzz more positive, but uneven p orbitals, which aren't counted, often outweigh it.", "Where the asymmetry is near 1, Vzz's sign and axis say little."]}, "run_times": {"this_property": ["r²SCAN single point with electric field gradients (16 atoms, 192 k-points): 2.0 min on 4 vCPUs (Intel Xeon).", "r²SCAN single point (16 atoms, 192 k-points): 3.1 min on 4 vCPUs (Intel Xeon).", "Together these used 21 vCPU-minutes."]}}